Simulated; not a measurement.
{"formula": "CaY6Se8", "space_group": "Fm-3m", "property": "optical response and colour of a metal", "method": {"name": "r²SCAN+rVV10", "program": "dft", "known_error": "In our tests on 21 metals, its reflectance near 633 nm missed the measured one by 4 percentage points in the median, but by 19 to 28 in copper, TiN and AuAl₂, and in an earlier test by 38 in VN."}, "notes": ["The spectrum is that of independent particles, without local fields or spin–orbit coupling. The free electrons' damping isn't calculated, but taken as 0.1 eV. The transitions between bands are smeared by 0.1 eV, and their lifetimes, which would smooth peaks and dips, are left out.", "A reflectance is a flat surface's at normal incidence, and the colour is that of its mirror reflection in daylight. They and ε are means over polarisations. The film is free-standing and has that mean ε, and the sunlight is AM1.5G. The sphere is far smaller than the wavelength, and a value for a range is a mean over photon energy. The dip is the lowest clear local minimum from 390 to 750 nm, and its place is only rough.", "The lowest plasmon is taken as the first energy at which ε₁ rises through zero with an ε₂ under 2, or under 5 if that zero is sharp. The strongest peak of energy loss can lie far higher."], "structure": {"cell": {"a": 11.459}, "sites": [["Ca", "4a", 0, 0, 0], ["Y", "24d", 0, 0.25, 0.25], ["Se", "8c", 0.25, 0.25, 0.25], ["Se", "24e", 0.2537, 0, 0]], "relaxed_in": "r²SCAN+rVV10", "starting_structure": "a calculated one from the Alexandria database"}, "values": {"unscreened_plasma_energy_of_free_electrons_eV": 4.48, "lowest_plasmon_eV": 1.95, "interband_onset_eV": null, "width_of_clear_window_above_plasmon_eV": 0.0, "reflectance_percent": {"450 nm": 11, "550 nm": 5, "633 nm": 17, "650 nm": 24}, "permittivity_at_633_nm": {"ε1": 0.03, "ε2": 1.4}, "dip_in_reflectance": {"wavelength_nm": 560, "reflectance_percent": 5}, "interband_ε2": {"0.5 eV": 1.6, "0.75 eV": 0.71, "1 eV": 1.7, "1.25 eV": 5.0, "1.5 eV": 2.0, "2 eV": 1.1, "3 eV": 0.33, "5 eV": 7.0}, "colour_CIELAB": {"L*": 33, "a*": 24, "b*": -11, "C*": 27}, "sunlight_absorbed_by_an_opaque_piece_percent": 54, "daylight_through_a_10_nm_film_percent": 88, "absorption_of_a_small_sphere_in_water_um2_per_um3": {"400 to 700 nm": 9.9, "700 to 1350 nm": 32}, "mean_interband_ε2_from_800_to_2500_nm": 2.2}, "ground_state": {"method": "r²SCAN+rVV10", "program": "dft", "energy_above_hull_meV_per_atom": 14, "magnetic_order": "none"}, "notes_on_the_results": {"notes": ["With the transitions between bands, the lowest plasmon lies at 1.95 eV, where the mean ε₁ rises through zero and ε₂, with the free electrons' part, is 1.4.", "Up to 8 eV, the mean ε₂ of the transitions between bands has local peaks of 5.1 at 1.2 eV and 7.9 at 5.4 eV. It is already over 1 at 0.3 eV, the lowest energy that is looked at, so no onset is given. But it falls under 1 higher up. Counting only energies below 5 eV, it stays there longest from 2.15 eV, and that stretch ends at 3.25 eV. It is over 1 at the plasmon, so no clear window, in which it would stay under 1, opens there.", "Between 0.5 and 5 eV, a small sphere of it in water absorbs with its most prominent peak at 1.61 eV, where its cross-section for each volume is 85 μm² per μm³ and ε is −3.2 + 2.0i. The sphere's plasmon needs ε₁ near −3.5 and a small ε₂."]}, "run_times": {"this_property": ["r²SCAN+rVV10 single point with independent-particle optics (15 atoms, 6×6×6 k-mesh, 243 bands, k·p interpolation between the k-points): 1.8 min on 4 vCPUs (AMD EPYC)."]}}